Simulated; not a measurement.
{"series": "Interstitials at interface 1, in a stack of monoclinic HfO₂(001) between Ti₃AlC(001) electrodes, by the element", "what_changes": "the element", "about": "These values are gathered from the members' own records, and the series may have further members that aren't given here. A pair of members is compared in the methods that have both. The methods disagree on it if two put it in opposite orders, each by more than any stated margin, and it's otherwise too close to tell if one is within that margin. Signs are counted likewise. A percentage is null where the mean size is within the margin. Agreement between methods doesn't show that they're right.", "quantities": [{"quantity": "the formation energy at the electrode's Fermi level, with atoms from their elements, in eV", "methods_and_checks": ["Plane-wave PAW DFT, with waves that fade out about a cutoff of 510 eV and end at 561, a shifted 2×2×1 k-mesh and 0.2 eV of Gaussian smearing, extrapolated to none. The meta-GGA r²SCAN relaxed all the atoms, and so did the screened hybrid HSE06 for a defect that was put over 3.5 Å into the oxide. The other values, with the meta-GGA LAK's and the GGA PBEsol's, are single points on r²SCAN's structures. Each functional's last run had a search for lower electronic states, and a free spin unless a note says otherwise. A hybrid gives the oxide the widest gap of these, and is the least suited to the metal. Against 10 measured barriers for electrons, in stacks with stoichiometric interfaces, HSE06 was 1.34 eV off on average (42% of their size), mostly too low. That failed our check, as it did no better between like cases than predicting no change. Against 8 measured barriers for electrons, in stacks with oxidised interfaces, HSE06 was 0.80 eV off on average (25% of their size), mostly too low. That failed our check, as it did no better between like cases than predicting no change. A defect's shift of the barrier had the measured sign in 9 of 9 cases in HSE06, as a median over sites, though 7 of those medians were under 0.1 eV. No formation energy or size of a shift was checked. The cell is neutral, so any charge on the defect comes from the electrodes, whose Fermi level sets it. Every value is for this cell's 7.5 × 10¹³ defects per cm², with no correction to a lone defect. Inside the oxide that density favours smaller charges, lowers a positive defect's levels and raises a negative one's. No value has vibrations or temperature."], "members": [{"member": "B, in the electrode's outer plane at interface 1", "note": "In PBEsol the oxide's inner atoms hold a little charge at the Fermi level, in the tails of the electrode's states or in states of their own. With a free spin HSE06 makes a false magnet of this electrode (0.12 μB on its average atom), so its values here have no spin.", "HSE06": -1.13, "LAK": -0.83, "r²SCAN": -0.97, "PBEsol": -0.95}, {"member": "C, in the electrode's outer plane at interface 1", "note": "In PBEsol the oxide's inner atoms hold a little charge at the Fermi level, in the tails of the electrode's states or in states of their own. With a free spin HSE06 makes a false magnet of this electrode (0.12 μB on its average atom), so its values here have no spin.", "HSE06": -1.28, "LAK": -0.96, "r²SCAN": -1.22, "PBEsol": -1.17}, {"member": "Cl, 1.9 Å from the electrode's outer plane at interface 1", "note": "The barrier's shift is this form's, and not the defect's in general. In r²SCAN another form is 0.03 eV higher, and at this cell's density shifts it by +0.16 eV instead of −0.04. In PBEsol the oxide's inner atoms hold a little charge at the Fermi level, in the tails of the electrode's states or in states of their own. With a free spin HSE06 makes a false magnet of this electrode (0.12 μB on its average atom), which its values here include. In HSE06 the spins of far atoms differ from the clean stack's, which adds noise to that energy.", "HSE06": -1.2, "LAK": -0.99, "r²SCAN": -1.33, "PBEsol": -1.43}, {"member": "F, 2.0 Å from the electrode's outer plane at interface 1", "note": "In PBEsol the oxide's inner atoms hold a little charge at the Fermi level, in the tails of the electrode's states or in states of their own. With a free spin HSE06 makes a false magnet of this electrode (0.12 μB on its average atom), which its values here include. In HSE06 the spins of far atoms differ from the clean stack's, which adds noise to that energy.", "HSE06": -4.97, "LAK": -5.18, "r²SCAN": -5.15, "PBEsol": -4.8}, {"member": "H, 1.8 Å from the electrode's outer plane at interface 1", "note": "In PBEsol the oxide's inner atoms hold a little charge at the Fermi level, in the tails of the electrode's states or in states of their own. With a free spin HSE06 makes a false magnet of this electrode (0.12 μB on its average atom), so its values here have no spin.", "HSE06": -0.59, "LAK": -0.57, "r²SCAN": -0.62, "PBEsol": -0.7}, {"member": "N, in the electrode's outer plane at interface 1", "note": "In PBEsol the oxide's inner atoms hold a little charge at the Fermi level, in the tails of the electrode's states or in states of their own. With a free spin HSE06 makes a false magnet of this electrode (0.12 μB on its average atom), so its values here have no spin.", "HSE06": -2.63, "LAK": -2.45, "r²SCAN": -2.76, "PBEsol": -2.81}, {"member": "O, 1.9 Å from the electrode's outer plane at interface 1", "note": "The barrier's shift is this form's, and not the defect's in general. In r²SCAN another form is 0.10 eV higher, and at this cell's density shifts it by −0.03 eV instead of +0.07. In PBEsol the oxide's inner atoms hold a little charge at the Fermi level, in the tails of the electrode's states or in states of their own. With a free spin HSE06 makes a false magnet of this electrode (0.12 μB on its average atom), so its values here have no spin.", "HSE06": -5.36, "LAK": -5.55, "r²SCAN": -5.59, "PBEsol": -5.31}], "agreement": {"margin": 0.05, "all methods": {"on_each_member's_sign": {"agree": 7, "disagree": 0}, "on_each_pair's_order": {"agree": 20, "disagree": 1}}, "LAK against HSE06": {"on_each_member's_sign": {"agree": 7, "disagree": 0}, "on_each_pair's_order": {"agree": 20, "disagree": 0, "too_close_to_tell": 1}, "mean_difference": 0.09, "mean_absolute_difference_as_percent_of_the_mean_size": 8.3, "mean_absolute_difference_in_changes_between_members_as_percent_of_their_mean_size": 11.8}, "r²SCAN against HSE06": {"on_each_member's_sign": {"agree": 7, "disagree": 0}, "on_each_pair's_order": {"agree": 20, "disagree": 1}, "mean_difference": -0.0686, "mean_absolute_difference_as_percent_of_the_mean_size": 5.4, "mean_absolute_difference_in_changes_between_members_as_percent_of_their_mean_size": 7.5}, "PBEsol against HSE06": {"on_each_member's_sign": {"agree": 7, "disagree": 0}, "on_each_pair's_order": {"agree": 20, "disagree": 1}, "mean_difference": -0.00143, "mean_absolute_difference_as_percent_of_the_mean_size": 6.0, "mean_absolute_difference_in_changes_between_members_as_percent_of_their_mean_size": 9.2}}}, {"quantity": "the shift of the electron barrier at the nearer interface, in eV", "methods_and_checks": ["Plane-wave PAW DFT, with waves that fade out about a cutoff of 510 eV and end at 561, a shifted 2×2×1 k-mesh and 0.2 eV of Gaussian smearing, extrapolated to none. The meta-GGA r²SCAN relaxed all the atoms, and so did the screened hybrid HSE06 for a defect that was put over 3.5 Å into the oxide. The other values, with the meta-GGA LAK's and the GGA PBEsol's, are single points on r²SCAN's structures. Each functional's last run had a search for lower electronic states, and a free spin unless a note says otherwise. A hybrid gives the oxide the widest gap of these, and is the least suited to the metal. Against 10 measured barriers for electrons, in stacks with stoichiometric interfaces, HSE06 was 1.34 eV off on average (42% of their size), mostly too low. That failed our check, as it did no better between like cases than predicting no change. Against 8 measured barriers for electrons, in stacks with oxidised interfaces, HSE06 was 0.80 eV off on average (25% of their size), mostly too low. That failed our check, as it did no better between like cases than predicting no change. A defect's shift of the barrier had the measured sign in 9 of 9 cases in HSE06, as a median over sites, though 7 of those medians were under 0.1 eV. No formation energy or size of a shift was checked. The cell is neutral, so any charge on the defect comes from the electrodes, whose Fermi level sets it. Every value is for this cell's 7.5 × 10¹³ defects per cm², with no correction to a lone defect. Inside the oxide that density favours smaller charges, lowers a positive defect's levels and raises a negative one's. No value has vibrations or temperature."], "members": [{"member": "B, in the electrode's outer plane at interface 1", "note": "In PBEsol the oxide's inner atoms hold a little charge at the Fermi level, in the tails of the electrode's states or in states of their own. With a free spin HSE06 makes a false magnet of this electrode (0.12 μB on its average atom), so its values here have no spin.", "HSE06": 0.08, "LAK": 0.09, "r²SCAN": 0.09, "PBEsol": 0.07}, {"member": "C, in the electrode's outer plane at interface 1", "note": "In PBEsol the oxide's inner atoms hold a little charge at the Fermi level, in the tails of the electrode's states or in states of their own. With a free spin HSE06 makes a false magnet of this electrode (0.12 μB on its average atom), so its values here have no spin.", "HSE06": 0.02, "LAK": 0.03, "r²SCAN": 0.04, "PBEsol": 0.02}, {"member": "Cl, 1.9 Å from the electrode's outer plane at interface 1", "note": "The barrier's shift is this form's, and not the defect's in general. In r²SCAN another form is 0.03 eV higher, and at this cell's density shifts it by +0.16 eV instead of −0.04. In PBEsol the oxide's inner atoms hold a little charge at the Fermi level, in the tails of the electrode's states or in states of their own. With a free spin HSE06 makes a false magnet of this electrode (0.12 μB on its average atom), which its values here include. In HSE06 the spins of far atoms differ from the clean stack's, which adds noise to that energy.", "HSE06": -0.05, "LAK": -0.05, "r²SCAN": -0.04, "PBEsol": -0.05}, {"member": "F, 2.0 Å from the electrode's outer plane at interface 1", "note": "In PBEsol the oxide's inner atoms hold a little charge at the Fermi level, in the tails of the electrode's states or in states of their own. With a free spin HSE06 makes a false magnet of this electrode (0.12 μB on its average atom), which its values here include. In HSE06 the spins of far atoms differ from the clean stack's, which adds noise to that energy.", "HSE06": 0.02, "LAK": 0.03, "r²SCAN": 0.02, "PBEsol": 0.02}, {"member": "H, 1.8 Å from the electrode's outer plane at interface 1", "note": "In PBEsol the oxide's inner atoms hold a little charge at the Fermi level, in the tails of the electrode's states or in states of their own. With a free spin HSE06 makes a false magnet of this electrode (0.12 μB on its average atom), so its values here have no spin.", "HSE06": 0.02, "LAK": 0.03, "r²SCAN": 0.03, "PBEsol": 0.01}, {"member": "N, in the electrode's outer plane at interface 1", "note": "In PBEsol the oxide's inner atoms hold a little charge at the Fermi level, in the tails of the electrode's states or in states of their own. With a free spin HSE06 makes a false magnet of this electrode (0.12 μB on its average atom), so its values here have no spin.", "HSE06": -0.04, "LAK": -0.02, "r²SCAN": -0.02, "PBEsol": -0.02}, {"member": "O, 1.9 Å from the electrode's outer plane at interface 1", "note": "The barrier's shift is this form's, and not the defect's in general. In r²SCAN another form is 0.10 eV higher, and at this cell's density shifts it by −0.03 eV instead of +0.07. In PBEsol the oxide's inner atoms hold a little charge at the Fermi level, in the tails of the electrode's states or in states of their own. With a free spin HSE06 makes a false magnet of this electrode (0.12 μB on its average atom), so its values here have no spin.", "HSE06": 0.08, "LAK": 0.08, "r²SCAN": 0.07, "PBEsol": 0.07}], "agreement": {"margin": 0.02, "all methods": {"on_each_member's_sign": {"agree": 3, "disagree": 0, "too_close_to_tell": 4}, "on_each_pair's_order": {"agree": 16, "disagree": 0, "too_close_to_tell": 5}}, "LAK against HSE06": {"on_each_member's_sign": {"agree": 3, "disagree": 0, "too_close_to_tell": 4}, "on_each_pair's_order": {"agree": 16, "disagree": 0, "too_close_to_tell": 5}, "mean_difference": 0.00857, "mean_absolute_difference_as_percent_of_the_mean_size": 19.4, "mean_absolute_difference_in_changes_between_members_as_percent_of_their_mean_size": 12.7}, "r²SCAN against HSE06": {"on_each_member's_sign": {"agree": 3, "disagree": 0, "too_close_to_tell": 4}, "on_each_pair's_order": {"agree": 16, "disagree": 0, "too_close_to_tell": 5}, "mean_difference": 0.00857, "mean_absolute_difference_as_percent_of_the_mean_size": 25.8, "mean_absolute_difference_in_changes_between_members_as_percent_of_their_mean_size": 20.6}, "PBEsol against HSE06": {"on_each_member's_sign": {"agree": 3, "disagree": 0, "too_close_to_tell": 4}, "on_each_pair's_order": {"agree": 16, "disagree": 0, "too_close_to_tell": 5}, "mean_difference": -0.00143, "mean_absolute_difference_as_percent_of_the_mean_size": 16.1, "mean_absolute_difference_in_changes_between_members_as_percent_of_their_mean_size": 19.0}}}]}